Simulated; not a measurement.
{"formula": "ZrGeO4", "space_group": "I4_1/amd", "property": "phonon spectrum", "method": {"name": "harmonic phonons by finite displacements in r²SCAN", "program": "The DFT code for the forces and phonopy 4.13 for the interpolation, with our own scripts for the force constants and sums", "known_error": "In our tests of r²SCAN on insulators without moments, the highest optical frequency at Γ, without any longitudinal shift, was typically 1.3% from the measured one (91 crystals) and the entropy at 298 K 1.2% (62), with nine in ten within about 6 and 4%, but one soft polar mode was 30% too low."}, "notes": ["The force constants are from frozen waves at 4 distinct wavevectors, on a superlattice that is at least 11 Å across.", "The LO–TO splitting is from Born charges and ε∞ found by perturbation theory with r²SCAN.", "The sums over the modes are given whether or not the crystal survives to each temperature, and leave out anharmonicity and thermal expansion.", "An instability between the calculated wavevectors could be missed, as could a weak one to a uniform strain.", "The Debye temperature is that of a Debye spectrum with the same mean frequency, and can lie far from the usual one, which rests on the sound waves.", "The dispersion's lines are in the reciprocal axes of the conventional cell, and run from Γ up to the wave that doubles the primitive cell. A point with * is interpolated, which is least sure for the lowest branches, and can make a real mode imaginary. At ζ = 0 the longitudinal modes have their shift for that direction.", "Wavevectors q are in the reciprocal axes of the conventional cell.", "The remaining notes are on the crystal's structure and ground state.", "The gap in r²SCAN is typically 20 to 30% too narrow, by our tests."], "caution": "The crystal's structure or ground state is in some doubt; see the notes after the results.", "values": {"has_imaginary_modes": false, "highest_frequency_cm-1": 939, "optical_frequencies_at_gamma_cm-1": [109, 151, 151, 188, 191, 191, 204, 215, 249, 249, 266, 266, 289, 296, 307, 307, 349, 349, 358, 379, 426, 426, 435, 517, 526, 707, 707, 781, 781, 815, 875, 878, 909], "frequencies_at_zone_boundary_cm-1": {"q = (0, 0, 1)": [85, 85, 158, 158, 161, 161, 212, 212, 233, 233, 239, 239, 247, 247, 266, 266, 290, 290, 328, 328, 329, 329, 447, 447, 468, 468, 487, 487, 706, 706, 783, 783, 874, 874, 912, 912], "q = (1/2, 0, 1/2)": [100, 126, 143, 145, 145, 163, 192, 196, 214, 231, 232, 252, 261, 277, 283, 284, 285, 299, 314, 329, 349, 371, 380, 412, 429, 467, 521, 549, 707, 778, 781, 798, 838, 872, 882, 925], "q = (1/2, 1/2, 0)": [119, 119, 155, 155, 195, 195, 204, 204, 210, 210, 219, 219, 229, 229, 271, 271, 306, 306, 312, 312, 357, 357, 420, 420, 480, 480, 499, 499, 750, 750, 847, 847, 856, 856, 878, 878]}, "dispersion_cm-1": {"(ζ, 0, 0)": {"ζ = 0": [0, 0, 0, 109, 151, 151, 188, 191, 191, 204, 215, 249, 263, 266, 289, 296, 307, 307, 331, 349, 358, 379, 420, 426, 426, 435, 517, 526, 707, 781, 781, 815, 867, 875, 878, 908], "ζ = 1/2*": [67, 98, 142, 150, 169, 182, 188, 202, 208, 212, 222, 234, 252, 255, 279, 288, 288, 292, 302, 338, 339, 367, 423, 439, 454, 474, 505, 506, 707, 766, 782, 838, 863, 877, 883, 904], "ζ = 1": [85, 85, 158, 158, 161, 161, 212, 212, 233, 233, 239, 239, 247, 247, 266, 266, 290, 290, 328, 328, 329, 329, 447, 447, 468, 468, 487, 487, 706, 706, 783, 783, 874, 874, 912, 912]}, "(ζ, ζ, 0)": {"ζ = 0": [0, 0, 0, 109, 151, 151, 188, 191, 191, 204, 215, 249, 263, 266, 289, 296, 307, 307, 331, 349, 358, 379, 420, 426, 426, 435, 517, 526, 707, 781, 781, 815, 867, 875, 878, 908], "ζ = 1/4*": [71, 88, 122, 130, 162, 167, 174, 200, 204, 211, 213, 235, 251, 276, 284, 285, 293, 309, 310, 340, 343, 395, 401, 428, 440, 470, 513, 513, 721, 773, 807, 826, 867, 867, 878, 900], "ζ = 1/2": [119, 119, 155, 155, 195, 195, 204, 204, 210, 210, 219, 219, 229, 229, 271, 271, 306, 306, 312, 312, 357, 357, 420, 420, 480, 480, 499, 499, 750, 750, 847, 847, 856, 856, 878, 878]}, "(0, 0, ζ)": {"ζ = 0": [0, 0, 0, 109, 151, 151, 188, 191, 191, 204, 215, 249, 249, 266, 266, 296, 307, 307, 349, 349, 358, 375, 379, 426, 426, 517, 526, 527, 707, 707, 781, 781, 875, 878, 897, 908], "ζ = 1/2*": [95, 95, 129, 129, 151, 161, 161, 197, 209, 221, 230, 250, 250, 265, 284, 284, 304, 320, 320, 330, 373, 373, 392, 408, 408, 473, 519, 550, 706, 706, 781, 781, 851, 869, 891, 939], "ζ = 1": [85, 85, 158, 158, 161, 161, 212, 212, 233, 233, 239, 239, 247, 247, 266, 266, 290, 290, 328, 328, 329, 329, 447, 447, 468, 468, 487, 487, 706, 706, 783, 783, 874, 874, 912, 912]}}, "density_of_states": {"bin_width_cm-1": 50, "percent_of_modes": [0, 2, 8, 11, 13, 14, 10, 4, 7, 4, 5, 0, 0, 0, 4, 5, 4, 8, 2]}, "mean_frequency_cm-1": 403, "mean_frequency_by_element_cm-1": {"Zr": 228, "Ge": 312, "O": 470}, "debye_temperature_of_the_mean_frequency_K": 773, "widest_gap_cm-1": 153, "branch_groups": [{"branches": 28, "range_cm-1": [0, 553], "kinetic_energy_percent": {"O": 60, "Zr": 21, "Ge": 19}}, {"branches": 8, "range_cm-1": [706, 939], "kinetic_energy_percent": {"O": 91}}], "zero_point_energy_meV_per_atom": 75.0, "vibrational_free_energy_meV_per_atom": {"50 K": 75, "100 K": 74, "200 K": 66, "298 K": 52, "600 K": -27, "1000 K": -185}, "vibrational_entropy_J_per_K_mol_atoms": {"50 K": 0.6, "100 K": 3.5, "200 K": 10.9, "298 K": 17.4, "600 K": 31.8, "1000 K": 43.8}, "isochoric_heat_capacity_J_per_K_mol_atoms": {"50 K": 1.8, "100 K": 7.1, "200 K": 14.3, "298 K": 18.1, "600 K": 22.6, "1000 K": 24.0}, "isochoric_specific_heat_at_298_K_J_per_g_K": 0.477, "mean_on_site_force_constant_N_per_m": {"Zr": 336, "Ge": 604, "O": 270}, "rms_displacement_along_one_axis_at_298_K_Å": {"Zr": 0.055, "Ge": 0.056, "O": 0.081}, "rms_displacement_along_one_axis_at_0_K_Å": {"Zr": 0.031, "Ge": 0.033, "O": 0.056}, "rms_displacement_by_axis_at_298_K_Å": {"Zr": {"c": 0.054, "perpendicular to c": 0.056}, "Ge": {"c": 0.047, "perpendicular to c": 0.061}, "O": {"c": 0.068, "perpendicular to c": 0.087}}}, "measured": ["Measured on ZrGeO4 (I41/a): highest zone-centre phonon 802 cm⁻¹ (powder, Raman spectroscopy)."], "structure": {"origin_choice": 2, "cell": {"a": 6.712, "c": 6.276}, "sites": [["Zr", "4a", 0, 0.75, 0.125], ["Ge", "4b", 0, 0.25, 0.375], ["O", "16h", 0, 0.0626, 0.1828]], "relaxed_in": "r²SCAN", "starting_structure": "a calculated one from the Open Quantum Materials Database"}, "ground_state": {"method": "r²SCAN", "program": "dft", "energy_above_hull_meV_per_atom": 20, "magnetic_order": "none"}, "notes_on_the_results": {"notes": ["The optical frequencies at Γ are without the shift of the longitudinal modes, which takes none above the highest.", "The zone's boundary is listed only where a wave doubles the cell. The softest mode there has 46% of its kinetic energy on Zr, 38% on Ge and 16% on O, and moves the atoms mostly perpendicular to c.", "The remaining notes are on the crystal's structure and ground state.", "The crystal lies 20 meV per atom above another structure of this formula, a measured one (COD 1542115) in space group I4_1/a."]}, "run_times": {"this_property": ["r²SCAN single point, 28 runs: from 8 s (12 atoms, 4×4×4 k-mesh) to 32 s (24 atoms, 32 k-points) on 4 vCPUs (AMD EPYC), summing to 11 min.", "r²SCAN DFPT permittivity and Born charges with their ground state (12 atoms, 4×4×4 k-mesh, further k-points of its own for the field's response): 17 s on 4 vCPUs (AMD EPYC).", "phonopy, phonon spectrum and thermal properties from given force constants (12 atoms): 5 s on 4 vCPUs (Intel Xeon).", "phonopy, phonon density of states from given force constants (12 atoms): 3 s on 4 vCPUs (Intel Xeon).", "phonopy, phonon dispersion from given force constants (12 atoms): 2 s on 4 vCPUs (Intel Xeon).", "Together these used 44 vCPU-minutes."]}}